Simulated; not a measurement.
{"formula": "Ag3InCl8", "space_group": "C2/m", "property": "electric field gradients and quadrupole couplings", "method": {"name": "r²SCAN+rVV10", "program": "dft", "known_error": "In our tests on 74 crystals, none a known magnet or with a U, 83 quadrupole couplings lay typically 10% from the measured ones, but small ones can be far off, and in four salts with nearly degenerate d orbitals Fe's Mössbauer splittings were mostly 1.6 to 3 times too large."}, "notes": ["The gradients are for atoms at rest. Vzz is the tensor's principal value of largest size. A coupling is the size of eQVzz/h, for the isotope's tabulated quadrupole moment Q (Stone, IAEA, INDC(NDS)-0833, 2021). A site's number counts its element's sites in the structure's order.", "Spin–orbit coupling is left out, which can move the gradients at and beside In. In our tests it moved some heavy elements' by next to nothing, and Bi's in Bi₂Se₃ by over half.", "The gradients are those of the magnetic state, whose order, uneven filling of the orbitals or slight distortion can give a site a gradient or an asymmetry that the structure's symmetry forbids. Where it makes a site's atoms differ, the largest is given. An NQR line leaves out the hyperfine field of that order, which would split it.", "The remaining notes are on the crystal's structure and ground state.", "Without a U, r²SCAN+rVV10 can turn an insulating oxide or halide with moments into a metal.", "r²SCAN+rVV10 can give a metal moments that are too large, or that the real one lacks, and can choose the wrong order."], "caution": "Some of these results are doubtful; see the notes after them.", "values": {"sites": {"Ag1": {"Vzz_1e21_V_per_m2": -5.76, "asymmetry": 0.27}, "Ag2": {"Vzz_1e21_V_per_m2": -2.77, "asymmetry": 0.71}, "In": {"Vzz_1e21_V_per_m2": 5.49, "asymmetry": 0.38, "isotope": "115In", "quadrupole_coupling_size_MHz": 103, "highest_NQR_line_MHz": 16.9}, "Cl1": {"Vzz_1e21_V_per_m2": -11.2, "asymmetry": 0.47, "Vzz_axis": "at 89° to its shortest bond (to Ag)", "isotope": "35Cl", "quadrupole_coupling_size_MHz": 22.1, "highest_NQR_line_MHz": 11.5}, "Cl2": {"Vzz_1e21_V_per_m2": 4.09, "asymmetry": 0.87, "Vzz_axis": "at 25° to its shortest bond (to In)", "isotope": "35Cl", "quadrupole_coupling_size_MHz": 8.09, "highest_NQR_line_MHz": 4.52}, "Cl3": {"Vzz_1e21_V_per_m2": -9.62, "asymmetry": 0.56, "Vzz_axis": "at 87° to its shortest bond (to In)", "isotope": "35Cl", "quadrupole_coupling_size_MHz": 19.0, "highest_NQR_line_MHz": 9.99}}}, "structure": {"cell": {"a": 12.713, "b": 7.337, "c": 6.979, "beta": 117.52}, "sites": [["Ag", "2a", 0, 0, 0], ["Ag", "4f", 0.25, 0.25, 0.5], ["In", "2b", 0, 0.5, 0], ["Cl", "4i", 0.2545, 0, 0.268], ["Cl", "4i", 0.2704, 0, 0.7826], ["Cl", "8j", 0.0096, 0.2534, 0.7593]], "relaxed_in": "r²SCAN+rVV10", "starting_structure": "a calculated one from the Alexandria database"}, "ground_state": {"method": "r²SCAN+rVV10", "program": "dft", "energy_above_hull_meV_per_atom": 27, "magnetic_order": "ferrimagnetic", "kind_of_order_is_decided_in_this_method": false}, "notes_on_the_results": {"notes": ["By Löwdin's projections, Cl1's p orbital along the axis of Vzz holds 1.94 electrons, and the two across it 1.76 each on average; Cl2's p orbital along the axis of Vzz holds 1.75 electrons, and the two across it 1.83 each on average; Cl3's p orbital along the axis of Vzz holds 1.92 electrons, and the two across it 1.76 each on average. These counts move charge from anions to cations, so they compare only between sites with like neighbours, and to about 0.03 electron. In our tests an imbalance of under 0.2 electron followed the gradient poorly.", "At Ag1, Ag2 and In, a coarser mesh of k-points may change the gradient by up to a quarter, or by 0.04 × 10²¹ V/m² where it is small.", "Where the asymmetry is near 1, Vzz's sign and axis say little.", "The remaining notes are on the crystal's structure and ground state.", "The magnetic order is undecided, since the lowest states are too close to rank with confidence."]}, "run_times": {"this_property": ["r²SCAN+rVV10 single point with electric field gradients, 2 runs (12 atoms, spin-polarised): 53 s (336 k-points) and 91 s (675 k-points) on 16 vCPUs (Intel Xeon).", "r²SCAN+rVV10 single point (12 atoms, 384 k-points, spin-polarised): 1.8 min on 16 vCPUs (Intel Xeon).", "Together these used 68 vCPU-minutes."]}}